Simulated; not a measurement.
{"formula": "NaCaBiO3", "space_group": "C2/c", "property": "electric field gradients and quadrupole couplings", "method": {"name": "r²SCAN", "program": "dft", "known_error": "In our tests on 74 crystals, 83 quadrupole couplings of various elements lay typically 10% from the measured ones, and within 25% four times in five, though small ones can be far off."}, "notes": ["The gradients are for atoms at rest. Vzz is the tensor's principal value of largest size. A coupling is the size of eQVzz/h, for the isotope's tabulated quadrupole moment Q (Stone, IAEA, INDC(NDS)-0833, 2021, and for Bi arXiv:2503.19488). A site's number counts its element's sites in the structure's order. The gradients are calculated with harder PAW data than usual, which can change the gradients at elements other than Bi by about a tenth.", "Spin–orbit coupling is left out, which can move the gradients at and beside Bi. In our tests it moved some heavy elements' by next to nothing, and Bi's in Bi₂Se₃ by over half.", "The remaining notes are on the crystal's structure and ground state.", "With spin–orbit coupling a gap in r²SCAN is usually too narrow, so it needn't be nearer the real one than the gap without."], "values": {"sites": {"Na": {"Vzz_1e21_V_per_m2": 0.6, "asymmetry": 0.02, "isotope": "23Na", "quadrupole_coupling_size_MHz": 1.52, "highest_NQR_line_MHz": 0.76}, "Ca": {"Vzz_1e21_V_per_m2": 1.98, "asymmetry": 0.36, "isotope": "43Ca", "quadrupole_coupling_size_MHz": 1.95, "highest_NQR_line_MHz": 0.413}, "Bi": {"Vzz_1e21_V_per_m2": -6.99, "asymmetry": 0.06, "Vzz_axis": "towards a neighbouring O", "isotope": "209Bi", "quadrupole_coupling_size_MHz": 71.3, "highest_NQR_line_MHz": 11.9}, "O1": {"Vzz_1e21_V_per_m2": 6.63, "asymmetry": 0.07, "isotope": "17O", "quadrupole_coupling_size_MHz": 4.1, "highest_NQR_line_MHz": 1.23}, "O2": {"Vzz_1e21_V_per_m2": -3.02, "asymmetry": 0.34, "isotope": "17O", "quadrupole_coupling_size_MHz": 1.87, "highest_NQR_line_MHz": 0.548}}}, "structure": {"cell": {"a": 6.004, "b": 10.223, "c": 5.993, "beta": 110.71}, "sites": [["Na", "4e", 0, 0.5792, 0.25], ["Ca", "4e", 0, 0.2552, 0.25], ["Bi", "4e", 0, 0.9126, 0.25], ["O", "4c", 0.25, 0.25, 0], ["O", "8f", 0.2348, 0.0901, 0.5008]], "relaxed_in": "r²SCAN", "starting_structure": "a calculated one, made by putting other elements into a structure from the Materials Project or the Crystallography Open Database and relaxing it with the learned potential PET-OMat"}, "ground_state": {"method": "r²SCAN", "program": "dft", "energy_above_hull_meV_per_atom": 39, "magnetic_order": "none"}, "notes_on_the_results": {"notes": ["By Löwdin's projections, Bi's p orbital along the axis of Vzz holds 0.58 electrons, and the two across it 0.58 each on average. These counts move charge from anions to cations, so they compare only between sites with like neighbours, and to about 0.03 electron. In our tests an imbalance of under 0.2 electron followed the gradient poorly.", "The remaining notes are on the crystal's structure and ground state.", "Without spin–orbit coupling, a wide gap in r²SCAN of an oxide of Bi is typically within about 10% of the measured edge of absorption."]}, "run_times": {"this_property": ["r²SCAN single point with electric field gradients (12 atoms, 240 k-points, 800 eV cutoff): 51 s on 4 vCPUs (Intel Xeon).", "r²SCAN single point (12 atoms, 240 k-points): 32 s on 4 vCPUs (Intel Xeon).", "Together these used 5.5 vCPU-minutes."]}}